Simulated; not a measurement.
{"formula": "Cs3Sb2Br9", "space_group": "P-3m1", "property": "the gap in a hybrid whose share of exact exchange follows the crystal's screening", "method": {"name": "a dielectric-dependent hybrid, starting from the crystal as relaxed in r²SCAN+rVV10", "program": "dft", "run_in": "DD-r²SCANH with spin–orbit coupling", "in_general": "DD-r²SCANH is r²SCAN with a share 1/ε∞ of exact exchange at every range. Elements beyond Ni bring spin–orbit coupling, except beside some lanthanides. Zero-point motion, narrowing wide gaps by up to 1 eV, is omitted. Allowing for both, over 39 solids (Riemelmoser et al., 2026, Nat. Commun. 17, 8323) its mean error was 0.1 eV for gaps under 4.5 eV and 0.4 above. HSE06 rivals it only below 2 eV. The DFT code gives the permittivity and the levels, and our own scripts find the band edges among them.", "caveats": ["This hybrid has no fitted number, but its authors chose r²SCAN as its base by agreement with measured band gaps, and this crystal may have been among those compared."]}, "values": {"band_gap_by_DD-r²SCANH_in_eV": 2.91, "excess_of_the_least_direct_gap_over_the_band_gap_by_DD-r²SCANH_in_eV": 0.05, "electronic_permittivity_by_r²SCAN": 4.27}, "structure": {"cell": {"a": 7.829, "c": 9.668}, "sites": [["Cs", "1a", 0, 0, 0], ["Cs", "2d", "1/3", "2/3", 0.3305], ["Sb", "2d", "1/3", "2/3", 0.8087], ["Br", "3e", 0.5, 0, 0], ["Br", "6i", 0.1676, 0.8324, 0.6602]], "relaxed_in": "r²SCAN+rVV10", "starting_structure": "a measured one from the Crystallography Open Database"}, "notes_on_the_results": {"notes": ["The DFT code calculated the crystal as relaxed in r²SCAN+rVV10, with no atom moved, in the dielectric-dependent hybrid DD-r²SCANH, which here is r²SCAN with 23.4% exact exchange at every range.", "That share is the inverse of the electronic permittivity, which by perturbation theory in r²SCAN is 4.27, the mean of the principal values 4.22, 4.29 and 4.29.", "Band gap in DD-r²SCANH, with spin–orbit coupling: 2.91 eV, indirect, from Γ to A. The least direct gap is 2.96 eV, at Γ. Without the coupling the band gap is 3.08 eV, and direct. The change that the coupling makes was found on a coarser k-mesh."]}, "run_times": {"this_calculation": ["r²SCAN DFPT permittivity and Born charges with their ground state (14 atoms, 36 k-points, 36-point k-mesh for the density and further k-points of its own for the field's response): 20 s on 16 vCPUs (AMD EPYC).", "r²SCAN-based global hybrid single point with band energies, 2 runs (14 atoms): 45 s (18 k-points, bands at 2 k-points) and 49 s (9 k-points, bands at 3 k-points) on 16 vCPUs (AMD EPYC).", "r²SCAN+SOC single point with band energies (14 atoms, 18 k-points, with a search for the band edges over many further k-points): 10 s on 16 vCPUs (AMD EPYC).", "r²SCAN-based global hybrid+SOC single point with band energies (14 atoms, 9 k-points, bands at 1 k-point): 4.1 min on 32 vCPUs (AMD EPYC).", "Together these used 2.8 vCPU-hours."]}}